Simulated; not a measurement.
{"formula": "CaPa2F11", "space_group": "Ibam", "property": "electric field gradients and quadrupole couplings", "method": {"name": "r²SCAN", "program": "dft", "known_error": "In our tests on 74 crystals, none a known magnet or with a U, 83 quadrupole couplings lay typically 10% from the measured ones, but small ones can be far off, and in four salts with nearly degenerate d orbitals Fe's Mössbauer splittings were mostly 1.6 to 3 times too large."}, "notes": ["The gradients are for atoms at rest. Vzz is the tensor's principal value of largest size. A coupling is the size of eQVzz/h, for the isotope's tabulated quadrupole moment Q (Stone, IAEA, INDC(NDS)-0833, 2021). A site's number counts its element's sites in the structure's order.", "Spin–orbit coupling is left out, which can move the gradients at and beside Pa. In our tests it moved some heavy elements' by next to nothing, and Bi's in Bi₂Se₃ by over half.", "The gradients are those of the magnetic state, whose order, uneven filling of the orbitals or slight distortion can give a site a gradient or an asymmetry that the structure's symmetry forbids. Where it makes a site's atoms differ, the largest is given. An NQR line leaves out the hyperfine field of that order, which would split it.", "The remaining notes are on the crystal's structure and ground state.", "Few compounds of Pa have been made, so a missing competing phase is likelier than usual.", "A partly filled 5f shell has several states in r²SCAN, and a calculation can end in one that is up to 0.1 eV per atom above the lowest, with another gap and another ranking of the magnetic orders.", "r²SCAN can give a metal moments that are too large, or that the real one lacks, and can choose the wrong order."], "caution": "The crystal's structure or ground state is in some doubt; see the notes after the results.", "structure": {"cell": {"a": 8.492, "b": 10.401, "c": 10.954}, "sites": [["Ca", "4a", 0, 0, 0.25], ["Pa", "8j", 0.1508, 0.3175, 0], ["F", "4d", 0.5, 0, 0], ["F", "8j", 0.1271, 0.7117, 0], ["F", "16k", 0.0945, 0.1801, 0.1399], ["F", "16k", 0.2233, 0.0742, 0.3647]], "relaxed_in": "r²SCAN", "starting_structure": "a calculated one from the Alexandria database"}, "values": {"sites": {"Ca": {"Vzz_1e21_V_per_m2": 2.06, "asymmetry": 0.28, "Vzz_axis": "along c", "isotope": "43Ca", "quadrupole_coupling_size_MHz": 2.04, "highest_NQR_line_MHz": 0.433}, "Pa": {"Vzz_1e21_V_per_m2": null}, "F1": {"Vzz_1e21_V_per_m2": 6.7, "asymmetry": 0.7}, "F2": {"Vzz_1e21_V_per_m2": 6.12, "asymmetry": 0.18}, "F3": {"Vzz_1e21_V_per_m2": 4.49, "asymmetry": 0.37}, "F4": {"Vzz_1e21_V_per_m2": 4.15, "asymmetry": 0.26}}}, "ground_state": {"method": "r²SCAN", "program": "dft", "energy_above_hull_meV_per_atom": 36, "magnetic_order": "ferromagnetic", "kind_of_order_is_decided_in_this_method": false}, "notes_on_the_results": {"notes": ["In 10²¹ V/m², Vzz comes out as −32.2 (asymmetry 0.30) at Pa. That isn't given as a value, since the f shell may be partly filled, and this calculation can't be relied on for which of its orbitals are filled.", "At F1, F2, F3 and F4, a coarser mesh of k-points may change the gradient by up to a quarter, or by 0.04 × 10²¹ V/m² where it is small.", "The remaining notes are on the crystal's structure and ground state.", "The ground state's moments on protactinium are the spins alone, without the orbital moments that spin–orbit coupling brings. The real moments on protactinium, and their order, may be quite different, or they may vanish.", "The magnetic order is undecided, since the lowest states are too close to rank with confidence.", "The ground state's Fermi level lies about 0.1 eV above a gap of about 4.8 eV, with 2 electrons between them for every 28 atoms, and less than 0.1 eV below a gap of about 0.7 eV, with 2 holes between them for every 28 atoms. r²SCAN puts the filled 5f levels of protactinium too high and the empty ones too low, which can close a gap, and then makes its magnetic order unreliable. Such salts are usually insulators, so the real crystal may well have a gap."]}, "run_times": {"this_property": ["r²SCAN single point with electric field gradients, 2 runs (28 atoms, spin-polarised): 90 s (108 k-points) and 1.9 min (6×6×6 k-mesh) on 16 vCPUs (Intel Xeon)."]}}